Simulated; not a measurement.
{"formula": "Y2MgRhO6", "space_group": "R3", "property": "refractive index and optical absorption", "method": {"name": "r²SCAN by independent particles, moved to HSE06's gap, without excitons, local fields, phonons or spin–orbit coupling", "program": "dft", "known_error": "We have no test on magnets, and in our tests on 54 other crystals with direct gaps over 1.2 eV, it missed the refractive index measured below the gap by 3% on average."}, "notes": ["The onsets share the error of HSE06's gap. In our one test on a magnet of a 4d or 5d metal HSE06's gap was about 2 eV wider than the measured one, and in 44 magnetic insulators of 3d metals it missed by 0.7 eV on average.", "The remaining notes are on the crystal's structure and ground state.", "r²SCAN can choose the wrong magnetic order, or give one to a crystal that really has none."], "caution": "Some of these results are doubtful; see the notes after them.", "structure": {"cell": {"a": 5.472, "c": 13.603}, "sites": [["Y", "3a", 0, 0, 0], ["Y", "3a", 0, 0, 0.4973], ["Mg", "3a", 0, 0, 0.2258], ["Rh", "3a", 0, 0, 0.7194], ["O", "9b", 0.0691, 0.3427, 0.7951], ["O", "9b", 0.0729, 0.7189, 0.2966]], "relaxed_in": "r²SCAN", "starting_structure": "a calculated one from the Alexandria database"}, "values": {"refractive_index_at_long_wavelengths": 2.32, "electronic_permittivity": 5.37, "refractive_index_at_589_nm": 2.09, "refractive_index_at_589_nm_by_polarisation": {"across c": 2.25, "along c": 1.79}, "birefringence_at_long_wavelengths": 0.275, "birefringence_at_589_nm": 1.098, "abbe_number": null, "onset_of_direct_absorption_at_1_per_μm_eV": 1.67, "onset_above_band_gap_eV": 0.04, "onset_of_direct_absorption_at_10_per_μm_eV": 1.84, "direct_absorption_at_589_nm_per_μm": 19, "efficiency_of_an_ideal_solar_cell_0.5_μm_thick_by_direct_absorption_percent": 25.7}, "ground_state": {"method": "r²SCAN", "program": "dft", "energy_above_hull_meV_per_atom": 84, "magnetic_order": "antiferromagnetic"}, "notes_on_the_results": {"notes": ["Every transition is moved up by 1.47 eV, which makes the least direct gap 1.62 eV, as in HSE06. That is also its band gap.", "The transition across r²SCAN's least direct gap is forbidden or nearly so: its Kane energy 2|p|²/m is under 0.01 eV. No transition at that point up to 3.0 eV higher has a mean Kane energy of 1 eV.", "Some polarisation reaches 1 per μm at 1.64 eV, and at 1.83 eV all of them do, a spread of 0.19 eV. By axis, it is first reached at 1.66 eV across c and 1.69 eV along c.", "Up to 9 eV, the mean ε₂, smoothed by 0.1 eV, has 5 peaks, of which the lowest in energy and the most prominent are 4.0 at 2.0 eV, 1.4 at 2.8 eV, 2.5 at 3.5 eV and 6.7 at 6.3 eV.", "Light of 589 nm lies above the direct gap, so the index there is the real part of a complex one, which we haven't tested and which can change fast with the wavelength. The mean index doesn't rise from 656 nm to 486, where it is 2.78 and 2.05, so it has no Abbe number.", "Sunlight (AM1.5G) offers 24.8 mA/cm² above the band gap of 1.62 eV, of which a film 500 nm thick on a mirror, with no reflection at its front, absorbs 21.2. With only the radiative loss of a perfect absorber with that gap, a film's efficiency would be 25.7%. That is as uncertain as the absorption near the edge.", "The shift exceeds the gap that it corrects, so the strength of the absorption near the edge is uncertain. Where that absorption is strong, the index is uncertain too, even at long wavelengths. In a magnet one shift for all transitions is crude, and those within an ion's own shell, which colour many such crystals, are missing. Its magnetic order, with its orbitals, has less symmetry than the given structure, and so adds to any difference between polarisations. Domains, or warmth, would average that part out.", "The order of its spins splits polarisations that the given structure makes alike, so the spread of the onsets is unsure, and the birefringence may owe something to that order.", "HSE06 can hold up moments and open a false gap in a compound of a 4d or 5d metal that is really a metal, as many ruthenates and molybdates are.", "The remaining notes are on the crystal's structure and ground state.", "Another structure of this formula, one built by analogy with a form of La₂MgRhO₆, in space group P2_1/c, lies 63 meV per atom below the crystal.", "In its magnetic order, a distortion strains the crystal by up to 1.2% and shifts atoms by up to 0.03 Å, which is averaged out in the structure that is given.", "Without a U, the gap in r²SCAN of a compound with moments on an open d shell can be several times too narrow.", "The ground state leaves out spin–orbit coupling, which is strong on Rh, and can change or remove the moments, and with them the order and any gap."]}, "run_times": {"this_property": ["HSE06 single point (20 atoms, 32 k-points, spin-polarised): 49 s on 16 vCPUs (AMD EPYC).", "r²SCAN single point with independent-particle optics (20 atoms, 400 k-points, 169 bands, k·p interpolation between the k-points, spin-polarised): 4.5 min on 16 vCPUs (AMD EPYC).", "r²SCAN single point with independent-particle optics (20 atoms, 400 k-points, 1 k-point for the optics, 53 empty bands, spin-polarised): 2.4 min on 16 vCPUs (AMD EPYC).", "Together these used 2.1 vCPU-hours."]}}